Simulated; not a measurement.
{"formula": "MgAl2O4", "space_group": "Pnma", "property": "doping limits", "method": {"name": "r²SCAN supercells of the charged native defects, at one k-point, corrected for their size, and set against HSE06's band edges", "program": "VASP 6.6.1, with our DFT code for the band edges and the permittivity, and pydefect 0.10.1 for the correction", "known_error": "Where two crystals' limits differed by 0.75 eV or more, the one with the lower value had reached the higher measured carrier density in 26 of 26 p-type pairs, mostly against three oxides, and 36 of 47 n-type ones, and in wide gaps the limits can be too hopeful by 0.7 eV or more."}, "notes": ["The limits are from vacancies of Mg, Al and O; interstitial Mg, Al and O; the antisites O on Mg, O on Al, Mg on O, Al on O, Al on Mg and Mg on Al. Of the sites of O, only three were calculated. Net charges are in brackets, with any spin. With its electrons paired, each is taken at its usual charges, or, if it has none, at growing charges of both signs, up to one that is too great for it, and beyond 4 only as far as its ions' full charges lead. Unpaired electrons are tried where one of those states has a level for them. A listed state needn't be the defect's stable one anywhere in the gap, and at a high charge may include carriers that the host traps beside it. The supercell has 112 atoms, and its images lie 10.3 Å apart. There, at one mean-value k-point, away from Γ, VASP relaxed 121 defect structures with PBEsol, and then, with r²SCAN, each defect's best at each charge that it held. A relaxation stops, often at its first step in the second functional, once it is predicted to gain under 4 meV more in the first or 8 meV in the second, and that gain is counted. One that runs out of steps may have up to 50 meV left. The size correction (after Kumagai and Oba) uses a static permittivity of 12 to 20 by axis.", "A limit is the Fermi level at which the first of these native defects costs nothing, and says nothing of whether a dopant dissolves or is shallow.", "The remaining notes are on the crystal's structure and ground state.", "The measured crystal that matches it was made under high pressure, and may be only metastable at normal pressure.", "A real form can lie above another if it is made at high pressure or temperature. DFT can also misrank two forms, as r²SCAN puts rutile above anatase, and hcp Co above bcc.", "The gap in r²SCAN is typically 20 to 30% too narrow, by our tests."], "caution": "Some of these results are doubtful; see the notes after them.", "values": {"host_band_gap_eV": 7.13, "p_type_limit_above_valence_band_eV": 1.25, "n_type_limit_below_conduction_band_eV": 2.16, "growth_for_these_limits": "the best for each doping"}, "structure": {"cell": {"a": 8.661, "b": 2.784, "c": 9.932}, "sites": [["Mg", "4c", 0.2451, 0.25, 0.1524], ["Al", "4c", 0.0585, 0.25, 0.3834], ["Al", "4c", 0.0868, 0.25, 0.8967], ["O", "4c", 0.0883, 0.25, 0.5706], ["O", "4c", 0.2992, 0.25, 0.8315], ["O", "4c", 0.3799, 0.25, 0.5292], ["O", "4c", 0.4638, 0.25, 0.2838]], "relaxed_in": "r²SCAN", "starting_structure": "a measured one from the Crystallography Open Database"}, "ground_state": {"method": "r²SCAN", "program": "our DFT code", "energy_above_hull_meV_per_atom": 90, "magnetic_order": "none"}, "notes_on_the_results": {"notes": ["Aligned by the mean electrostatic potential, HSE06's valence-band top lies 0.88 eV below r²SCAN's, and its conduction-band bottom 0.03 eV above r²SCAN's, whose gap is 6.23 eV with the supercell's settings. The chemical potentials are bounded by the crystal's competing phases, calculated in our DFT code with r²SCAN at 0 K, and by O₂ at 1000 K and 1 bar, with free energies from CODATA and the NIST-JANAF tables. Any lower form of its own formula is ignored. These energies put the crystal 49 meV per atom above its competing phases of other formulas, so it is taken as level with them, which narrows the chemical potentials' range or fixes them.", "p-type limit: 1.25 eV, counted from the valence-band top into the gap. With the Fermi level there, the O vacancy (2+) costs nothing. This is with chemical potentials, counted from the elements at 0 K, of −4.85 eV for Mg, −6.62 eV for Al and −1.10 eV for O, in equilibrium with O₂ gas at 1000 K and 1 bar, solid MgO from the Materials Project and solid Mg₃Al₁₄O₂₄ from the Materials Project.", "In that growth, with the Fermi level at the valence-band top, the formation energies, in the order in which the donors would pin it, are −2.51 eV for the O vacancy (2+), −0.48 eV for Al on Mg (+), −1.64 eV for Al on O (5+), 0.42 eV for interstitial Al (3+), 1.12 eV for Mg on O (4+), 2.14 eV for Al on O (4+, spin 1/2), 1.69 eV for interstitial Mg (2+), 3.99 eV for Mg on O (3+, spin 1/2), 1.74 eV for the O vacancy (+, spin 1/2), 5.50 eV for Al on O (3+), 4.59 eV for O on Al (2+, spin 1/2), 5.10 eV for interstitial Al (2+, spin 1/2), 7.33 eV for Mg on O (2+), 9.60 eV for Al on O (2+, spin 1/2), 6.31 eV for O on Al (+), 7.69 eV for interstitial Mg (+, spin 1/2), 13.09 eV for Mg on O (+, spin 1/2) and 14.59 eV for Al on O (+). Around the O vacancy (2+), its 3 nearest Al (at first 1.88 to 1.94 Å away) move about 0.2 Å outwards, and its 2 nearest Mg (at first 2.16 Å away) move about 0.25 Å outwards.", "n-type limit: 2.16 eV, counted from the conduction-band bottom into the gap. With the Fermi level there, the Mg vacancy (2−) costs nothing. This is with chemical potentials, counted from the elements at 0 K, of −0.43 eV for Mg, 0.00 eV for Al and −5.52 eV for O, in equilibrium with elemental Al, solid MgO from the Materials Project and solid Mg₃Al₁₄O₂₄ from the Materials Project.", "In that growth, with the Fermi level at the conduction-band bottom, the formation energies, in the order in which the acceptors would pin it, are −4.33 eV for the Mg vacancy (2−), −1.92 eV for Mg on Al (−), −4.64 eV for the Al vacancy (3−), −2.67 eV for O on Mg (4−), −2.08 eV for O on Al (5−), −0.43 eV for O on Al (4−, spin 1/2), 0.27 eV for the Al vacancy (2−, spin 1/2), 1.10 eV for O on Mg (3−, spin 1/2), 1.92 eV for interstitial O (2−), 3.04 eV for O on Al (3−), 4.20 eV for O on Mg (2−), 6.33 eV for Al on O (3−), 8.88 eV for Mg on O (4−), 8.94 eV for Mg on O (3−, spin 1/2), 7.09 eV for Al on O (2−, spin 1/2), 7.82 eV for O on Al (2−, spin 1/2), 8.83 eV for Mg on O (2−), 5.00 eV for interstitial O (−, spin 1/2), 8.59 eV for Al on O (−), 9.23 eV for O on Mg (−, spin 1/2), 9.90 eV for Mg on O (−, spin 1/2) and 12.51 eV for O on Al (−). Where a defect costs more at a greater charge, by these energies it never takes that charge with the Fermi level in the gap. For a lower form of Mg on O (4−) there is only a rough estimate from PBEsol, by which it would pin the Fermi level later. Around the Mg vacancy (2−), its 8 nearest O (at first 2.15 to 2.52 Å away) move about 0.1 Å outwards.", "HSE06 often falls short in a gap this wide. DD-RSH-CAM, a hybrid whose exact exchange follows the crystal's screening in r²SCAN, puts the band edges 9.1 eV apart, by our DFT code and without spin–orbit coupling. In oxides that is often 0.5 eV or more too wide. With its edges in place of HSE06's, the same defects would give a p-type limit of 2.69 eV and an n-type limit of 2.67 eV. In our tests on four oxides and nitrides, published n-type limits lay within about 0.2 eV of DD-RSH-CAM's, and three p-type ones between the two hybrids'.", "O on Mg (2+), O on Mg (+) and O on Al (3+) are left out, since each doesn't hold that charge here, and takes electrons from the valence band or from distant atoms. Whether a defect holds a charge was tested only in PBEsol or r²SCAN, so a state that is left out might be held with the Fermi level between r²SCAN's band edge and HSE06's.", "The remaining notes are on the crystal's structure and ground state.", "The crystal lies 90 meV per atom above another structure of this formula, a measured one (COD 9005807) in space group Fd-3m."]}, "run_times": {"this_property": ["Our DFT code, r²SCAN single point (28 atoms, 40 k-points): 9 s on 4 vCPUs (AMD EPYC).", "Our DFT code, HSE06 single point (28 atoms, 24 k-points): 32 s on 16 vCPUs (AMD EPYC).", "Our DFT code, r²SCAN single point with band energies (28 atoms, 108 k-points, bands at 4 k-points): 39 s on 4 vCPUs (Intel Xeon).", "Our DFT code, r²SCAN DFPT Γ-point phonons, permittivity and Born charges with their ground state (28 atoms, 40 k-points, further k-points of its own for the field's response): 45 s on 16 vCPUs (AMD EPYC).", "pydefect, finite-size charge corrections, 161 runs: 2 to 4 s each on 4 vCPUs, summing to 5.8 min.", "Our DFT code, r²SCAN DFPT permittivity and Born charges with their ground state (28 atoms, 40 k-points, further k-points of its own for the field's response): 14 s on 16 vCPUs (AMD EPYC).", "Our DFT code, RPA@r²SCAN dielectric matrix at one q-point with its ground state (28 atoms, 3 k-points, 999 empty bands, 150 eV screening cutoff): 22 s on 16 vCPUs (AMD EPYC).", "Our DFT code, DD-RSH-CAM single point (28 atoms, 24 k-points): 47 s on 16 vCPUs (AMD EPYC).", "Its runs, timed or not, include those on the perfect crystal, and any on an element, but not those behind its hull of competing phases."]}}